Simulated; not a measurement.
{"formula": "YSiBr", "space_group": "P-3m1", "property": "relaxed structure and formation energy", "method": {"name": "r²SCAN+rVV10", "program": "dft", "known_error": "On layered crystals in our tests, it missed measured formation enthalpies by 0.08 eV per atom and volumes by 1.9% on average. Its competing phases and elements may have used any of our builds. Put on one zero, their energies agreed within 0.13 meV per atom in nine of ten, but about one magnetic run in fifty ended in another state."}, "notes": ["The hull is built from a list of measured and predicted phases of these elements, in the same method. Most of those were relaxed by a learned potential and then loosely by DFT, which in a few left the potential's cell as it was.", "In our tests the cohesive energies of 22 transition metals missed by 0.4 eV per atom on average, and a compound carries its elements' errors in proportion.", "The states at the Fermi level are averaged over about 0.1 eV.", "Our list of phases has no other structure of this formula, so none was compared."], "structure": {"cell": {"a": 4.019, "c": 10.527}, "sites": [["Y", "2c", 0, 0, 0.1803], ["Si", "2d", "1/3", "2/3", 0.01], ["Br", "2d", "1/3", "2/3", 0.6475]], "relaxed_in": "r²SCAN+rVV10", "before_relaxation": {"source": "a calculated one from the Alexandria database", "space_group": "P-3m1", "cell": {"a": 4.058, "c": 11.218}, "sites": [["Y", "2c", 0, 0, 0.1693], ["Si", "2d", "1/3", "2/3", 0.0094], ["Br", "2d", "1/3", "2/3", 0.6681]]}}, "values": {"formation_energy_eV_per_atom": -1.377, "energy_above_hull_meV_per_atom": 6, "cohesive_energy_eV_per_atom": 4.92, "band_gap_eV": 0.0, "states_at_fermi_level_per_eV_per_atom": 0.22, "unenhanced_sommerfeld_coefficient_mJ_per_K2_per_mol_of_atoms": 0.51, "density_g_per_cm3": 4.44, "volume_Å3_per_atom": 24.54, "magnetic_order": "none", "dimensions_of_bonding": 2, "is_polar": false, "nearest_neighbours_Å": {"Si–Si": 2.33, "Y–Si": 2.93, "Y–Br": 2.94}, "neighbours": {"Y": "6 Si (3 at 2.93 and 3 at 3.07 Å) and 3 Br at 2.94 Å", "Si": "3 Si at 2.33 Å and 6 Y (3 at 2.93 and 3 at 3.07 Å)", "Br": "3 Y at 2.94 Å [BrY₃ trigonal pyramid]"}, "shortest_distances_of_other_pairs_Å": {"Y–Y": 3.8}, "lowest_mixture_of_other_formulas": [{"formula": "YBr3", "space_group": "C2/m", "share_of_atoms": 0.444, "formation_energy_eV_per_atom": -2.13, "structure_is_from": "the Materials Project"}, {"formula": "Y3Si5", "space_group": "P-62c", "share_of_atoms": 0.444, "formation_energy_eV_per_atom": -0.75, "structure_is_from": "our own calculations"}, {"formula": "YSi", "space_group": "Cmcm", "share_of_atoms": 0.111, "formation_energy_eV_per_atom": -0.925, "structure_is_from": "the Materials Project"}], "energy_above_that_mixture_meV_per_atom": 6}, "notes_on_the_results": {"notes": ["DFT reaches this structure both by itself and after a learned potential has taken the relaxation's first steps. No distortion of lower symmetry was looked for, except any that an order of spins or orbitals brings, so the crystal may be unstable against one.", "Through its 3 Br, Y shares corners with 6 Y (Y–Br–Y 86°). That count leaves out Si.", "The strongest bonds, judged by their lengths, form layers, and the shortest contact between those is Br–Br at 3.88 Å.", "The formation energy is relative to hcp Y (ferromagnetic in r²SCAN+rVV10, unlike the real metal; the moments lower that metal by about 40 meV per Y atom), diamond Si and solid Br₂.", "No lower state came from starting with parallel spins.", "Its electrons could fill whole bands, but these overlap the next by at least 1.77 eV."]}, "run_times": {"relaxation_and_ground_state": ["The learned potential PET-MAD, first guess at the structure, which DFT may not use (6 atoms): 12 s on 4 vCPUs (Intel Xeon).", "r²SCAN+rVV10 single point, 5 runs (6 atoms): from 4 s (243 k-points, light settings) to 11 s (72 k-points, spin-polarised) on 4 vCPUs (Intel Xeon), summing to 38 s.", "r²SCAN+rVV10 relaxation, 3 runs (6 atoms): from 7 s (144 k-points, 6 steps) to 10 s (243 k-points, 7 steps) on 4 vCPUs (Intel Xeon), summing to 26 s.", "r²SCAN+rVV10 relaxation (6 atoms, 576 k-points, 6 steps): 9 s on 16 vCPUs (Intel Xeon).", "r²SCAN+rVV10 single point with band energies (6 atoms, 400 k-points, bands at 206 k-points): 10 s on 16 vCPUs (Intel Xeon).", "Together these used 10 vCPU-minutes."]}}